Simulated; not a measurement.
{"formula": "MnFe2", "space_group": "Cmcm", "property": "plasma frequency and Fermi velocity", "method": {"name": "r²SCAN", "program": "The DFT code and BoltzTraP2 26.3.1", "known_error": "In our tests on 28 metals, its plasma frequencies missed the measured ones by 13% in the median and were mostly too high, most of all in the magnets Fe and FeSn, at 1.7 and 2.6 times the measured."}, "notes": ["BoltzTraP2 interpolated the bands from 1521 irreducible k-points. The sums over the Fermi surface are at 300 K, without spin–orbit coupling. The plasma frequency is Drude's, unscreened. All electrons are taken to have one mean free path λ, which isn't calculated. Correlations that make electrons heavier are left out.", "These are the figures of the magnetic order that is given, and can change much with that order.", "The remaining notes are on the crystal's structure and ground state.", "r²SCAN puts the magnetic metals Cr, Fe and Co too low in energy beside many of their compounds, so one that has been made can seem unstable, most of all where that element is among its competing phases.", "r²SCAN can give a metal moments that are too large, or that the real one lacks, and can choose the wrong order.", "r²SCAN's large moments on Mn made several metals' volumes over 5% too large in our tests."], "values": {"plasma_frequency_eV": 2.53, "rms_fermi_velocity_1e5_m_per_s": 3.37, "resistivity_times_mean_free_path_1e-16_ohm_m2": 31.6, "lowest_plasma_frequency_eV": 1.42, "highest_plasma_frequency_eV": 3.02, "resistivity_times_mean_free_path_along_best_axis_1e-16_ohm_m2": 22.5, "resistivity_times_mean_free_path_along_worst_axis_1e-16_ohm_m2": 98.6}, "structure": {"cell": {"a": 3.711, "b": 11.027, "c": 3.758}, "sites": [["Mn", "4c", 0, 0.0813, 0.25], ["Fe", "4c", 0, 0.4055, 0.25], ["Fe", "4c", 0, 0.7498, 0.25]], "relaxed_in": "r²SCAN", "starting_structure": "a calculated one from the Alexandria database"}, "ground_state": {"method": "r²SCAN", "program": "dft", "energy_above_hull_meV_per_atom": 98, "magnetic_order": "antiferromagnetic"}, "notes_on_the_results": {"notes": ["The plasma frequency is 3.02 eV along c, 2.85 along a and 1.42 along b, with a root mean square of 2.53. On their own k-mesh, these sums have 0.28 states per eV and atom at the Fermi level.", "The resistivity times λ is 22.5 × 10⁻¹⁶ Ω m² along c, 24.8 along a and 98.6 along b, with a harmonic mean of 31.6."]}, "run_times": {"this_property": ["r²SCAN single point with band energies, 11 runs (12 atoms, 576 k-points, spin-polarised): from 23 s (bands at 100 k-points) to 73 s (bands at 302 k-points) on 16 vCPUs, summing to 6.8 min.", "BoltzTraP2, band interpolation and Boltzmann transport, 4 runs (12 atoms, 24 bands): from 5 s (100 irreducible k-points) to 21 s (1,521 irreducible k-points) on 4 vCPUs (AMD EPYC), summing to 42 s.", "Together these used 1.9 vCPU-hours."]}}